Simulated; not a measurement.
{"formula": "CaBi2", "space_group": "Cmcm", "property": "sound speeds, the Debye temperature, and rough estimates of the thermal conductivity", "method": {"name": "Christoffel's equation for sound, starting from the crystal as relaxed in vdW-DF-cx", "program": "VASP 6.6.1", "run_in": "vdW-DF-cx", "by_quantity": ["Debye temperature, longitudinal speed of sound, transverse speed of sound: vdW-DF-cx, from the elastic constants"], "in_general": "The elastic constants, from strained cells in the ground state's own method, give the speeds and the Debye temperature. Cahill's model gives the conductivity of a glass, and Slack's formula a rough one for the crystal, with no scattering calculated and the anharmonicity guessed from Poisson's ratio. In our test on 51 measured crystals, with r²SCAN's elastic constants, Slack's was typically off by a factor of 2.6, either way. The ground state's own program gives the stresses. Our own scripts fit the elastic constants to them, and apply the published formulas."}, "structure": {"cell": {"a": 4.722, "b": 16.9, "c": 4.508}, "sites": [["Ca", "4c", 0, 0.0984, 0.25], ["Bi", "4c", 0, 0.4338, 0.25], ["Bi", "4c", 0, 0.7423, 0.25]], "relaxed_in": "vdW-DF-cx", "starting_structure": "a measured one from the Crystallography Open Database"}, "values": {"longitudinal_sound_speed_of_a_polycrystal_in_km/s": 2.92, "shear_sound_speed_of_a_polycrystal_in_km/s": 1.59, "Debye_mean_of_the_sound_speeds_in_km/s": 1.76, "highest_sound_speed_in_any_direction_in_km/s": 3.33, "lowest_sound_speed_in_any_direction_in_km/s": 1.28, "acoustic_impedance_of_a_polycrystal_in_MRayl": 24.7, "Debye_temperature_from_the_elastic_constants_in_K": 169, "least_lattice_thermal_conductivity_at_300_K_by_Cahill's_model_in_W/(m_K)": 0.34, "lattice_thermal_conductivity_at_300_K_by_Slack's_formula_in_W/(m_K)": null}, "notes_on_the_results": {"notes": ["Sound, from the elastic constants by VASP's vdW-DF-cx: in a polycrystal 2.92 km/s lengthwise and 1.59 in shear, from a bulk modulus of 43.5 GPa, a shear modulus of 21.4 GPa and a density of 8.46 g/cm³. Its acoustic impedance is 24.7 MRayl.", "The three waves' speeds in km/s are 2.98, 2.01 and 1.43 along a; 2.72, 1.67 and 1.43 along b; 2.92, 2.01 and 1.67 along c. Over all directions they range from 1.28 to 3.33.", "Debye temperature: 169 K, from a mean speed of 1.76 km/s, which is over the single crystal's directions and weights the slowest waves most.", "Cahill's model gives 0.34 W/(m K) at 300 K for the conductivity that its lattice would have as a glass, which is roughly the least that it could have.", "In vdW-DF-cx it is a metal, whose electrons carry and scatter heat, so Slack's estimate is left out."]}, "run_times": {"this_calculation": ["The learned potential PET-OMat, finite-difference Hessian to precondition DFT's relaxation, 6 runs (6 atoms): 8 to 9 s each on 4 vCPUs (Intel Xeon), summing to 50 s.", "VASP, vdW-DF-cx relaxation in a fixed cell for the elastic constants, 6 runs (6 atoms, 2,940 k-points): from 52 min to 78 min (both of those: 3 steps) on 16 vCPUs, summing to 6.6 h.", "Together these used 106 vCPU-hours."]}}